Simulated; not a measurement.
{"formula": "ZnAs", "space_group": "Pbca", "property": "phonon spectrum", "method": {"name": "harmonic phonons by finite displacements in r²SCAN", "program": "The DFT code for the forces and phonopy 4.13 for the interpolation, with our own scripts for the force constants and sums", "known_error": "In our tests of r²SCAN on insulators without moments, the highest optical frequency at Γ, without any longitudinal shift, was typically 1.3% from the measured one (91 crystals) and the entropy at 298 K 1.2% (62), with nine in ten within about 6 and 4%, but one soft polar mode was 30% too low."}, "notes": ["The force constants are from frozen waves at 8 distinct wavevectors, on a superlattice that is at least 11 Å across.", "The LO–TO splitting is from Born charges and ε∞ found by perturbation theory with r²SCAN.", "The sums over the modes are given whether or not the crystal survives to each temperature, and leave out anharmonicity and thermal expansion.", "An instability between the calculated wavevectors could be missed, as could a weak one to a uniform strain.", "The Debye temperature is that of a Debye spectrum with the same mean frequency, and can lie far from the usual one, which rests on the sound waves.", "The dispersion's lines are in the reciprocal axes of the conventional cell, and run from Γ up to the wave that doubles the primitive cell. A point with * is interpolated, which is least sure for the lowest branches, and can make a real mode imaginary. At ζ = 0 the longitudinal modes have their shift for that direction.", "Wavevectors q are in the reciprocal axes of the conventional cell."], "values": {"has_imaginary_modes": false, "highest_frequency_cm-1": 261, "optical_frequencies_at_gamma_cm-1": [58, 60, 68, 76, 77, 78, 84, 86, 86, 91, 92, 93, 98, 104, 106, 111, 115, 122, 124, 143, 155, 155, 155, 160, 174, 176, 176, 188, 191, 195, 198, 208, 208, 213, 214, 214, 224, 230, 231, 236, 242, 256, 259, 260, 260], "frequencies_at_zone_boundary_cm-1": {"q = (0, 1/2, 0)": [44, 44, 51, 51, 65, 65, 69, 69, 85, 85, 86, 86, 94, 94, 98, 98, 107, 107, 113, 113, 116, 116, 141, 141, 167, 167, 168, 168, 182, 182, 183, 183, 194, 194, 207, 207, 218, 218, 227, 227, 232, 232, 234, 234, 258, 258, 259, 259], "q = (0, 0, 1/2)": [48, 48, 52, 52, 71, 71, 80, 80, 83, 83, 91, 91, 94, 94, 97, 97, 101, 101, 111, 111, 116, 116, 137, 137, 167, 167, 170, 170, 174, 174, 188, 188, 204, 204, 206, 206, 211, 211, 224, 224, 233, 233, 237, 237, 257, 257, 260, 260], "q = (0, 1/2, 1/2)": [62, 62, 62, 62, 70, 70, 70, 70, 87, 87, 87, 87, 96, 96, 96, 96, 108, 108, 108, 108, 130, 130, 130, 130, 156, 156, 156, 156, 193, 193, 193, 193, 202, 202, 202, 202, 221, 221, 221, 221, 231, 231, 231, 231, 259, 259, 259, 259], "q = (1/2, 0, 0)": [62, 62, 63, 63, 73, 73, 74, 74, 77, 77, 90, 90, 95, 95, 102, 102, 106, 106, 108, 108, 119, 119, 142, 142, 157, 157, 175, 175, 181, 181, 184, 184, 196, 196, 197, 197, 219, 219, 222, 222, 232, 232, 236, 236, 258, 258, 261, 261], "q = (1/2, 1/2, 0)": [64, 64, 64, 64, 72, 72, 72, 72, 81, 81, 81, 81, 97, 97, 97, 97, 106, 106, 106, 106, 138, 138, 138, 138, 160, 160, 160, 160, 190, 190, 190, 190, 195, 195, 195, 195, 222, 222, 222, 222, 230, 230, 230, 230, 259, 259, 259, 259], "q = (1/2, 0, 1/2)": [67, 67, 67, 67, 73, 73, 73, 73, 82, 82, 82, 82, 98, 98, 98, 98, 104, 104, 104, 104, 134, 134, 134, 134, 161, 161, 161, 161, 186, 186, 186, 186, 200, 200, 200, 200, 219, 219, 219, 219, 235, 235, 235, 235, 259, 259, 259, 259], "q = (1/2, 1/2, 1/2)": [71, 71, 71, 71, 72, 72, 72, 72, 85, 85, 85, 85, 89, 89, 89, 89, 104, 104, 104, 104, 150, 150, 150, 150, 150, 150, 150, 150, 192, 192, 192, 192, 198, 198, 198, 198, 221, 221, 221, 221, 231, 231, 231, 231, 259, 259, 259, 259]}, "dispersion_cm-1": {"(ζ, 0, 0)": {"ζ = 0": [0, 0, 0, 58, 60, 68, 76, 77, 78, 84, 86, 86, 91, 92, 93, 100, 104, 106, 111, 115, 122, 124, 143, 155, 155, 160, 167, 174, 176, 177, 188, 191, 195, 199, 208, 208, 214, 214, 224, 224, 230, 231, 236, 242, 256, 259, 260, 260], "ζ = 1/4*": [36, 38, 62, 62, 68, 70, 70, 75, 83, 84, 84, 86, 91, 92, 93, 101, 101, 102, 110, 111, 118, 133, 144, 153, 154, 161, 171, 172, 175, 177, 186, 191, 193, 197, 205, 205, 214, 214, 223, 228, 228, 233, 236, 239, 256, 259, 260, 260], "ζ = 1/2": [62, 62, 63, 63, 73, 73, 74, 74, 77, 77, 90, 90, 95, 95, 102, 102, 106, 106, 108, 108, 119, 119, 142, 142, 157, 157, 175, 175, 181, 181, 184, 184, 196, 196, 197, 197, 219, 219, 222, 222, 232, 232, 236, 236, 258, 258, 261, 261]}, "(0, ζ, 0)": {"ζ = 0": [0, 0, 0, 58, 64, 68, 76, 77, 78, 84, 86, 86, 92, 92, 93, 98, 104, 106, 111, 115, 122, 124, 145, 155, 155, 155, 160, 174, 176, 177, 188, 191, 195, 198, 208, 208, 213, 214, 214, 230, 231, 236, 242, 244, 256, 259, 260, 260], "ζ = 1/4*": [25, 30, 54, 55, 62, 66, 71, 75, 76, 79, 86, 87, 87, 93, 95, 97, 106, 107, 109, 114, 118, 131, 146, 150, 157, 163, 167, 167, 175, 177, 187, 192, 193, 195, 207, 208, 215, 217, 223, 226, 230, 235, 238, 242, 257, 259, 259, 260], "ζ = 1/2": [44, 44, 51, 51, 65, 65, 69, 69, 85, 85, 86, 86, 94, 94, 98, 98, 107, 107, 113, 113, 116, 116, 141, 141, 167, 167, 168, 168, 182, 182, 183, 183, 194, 194, 207, 207, 218, 218, 227, 227, 232, 232, 234, 234, 258, 258, 259, 259]}, "(0, 0, ζ)": {"ζ = 0": [0, 0, 0, 58, 60, 68, 76, 77, 78, 84, 86, 89, 91, 92, 93, 98, 104, 106, 111, 115, 122, 124, 143, 155, 155, 160, 163, 174, 177, 181, 188, 191, 195, 198, 208, 208, 213, 214, 224, 227, 230, 231, 236, 242, 256, 259, 260, 260], "ζ = 1/4*": [25, 30, 49, 63, 64, 66, 68, 77, 81, 85, 85, 87, 93, 94, 98, 98, 102, 106, 110, 114, 119, 129, 130, 144, 160, 165, 171, 172, 177, 178, 184, 191, 198, 201, 207, 208, 212, 213, 223, 226, 232, 233, 235, 241, 256, 258, 260, 260], "ζ = 1/2": [48, 48, 52, 52, 71, 71, 80, 80, 83, 83, 91, 91, 94, 94, 97, 97, 101, 101, 111, 111, 116, 116, 137, 137, 167, 167, 170, 170, 174, 174, 188, 188, 204, 204, 206, 206, 211, 211, 224, 224, 233, 233, 237, 237, 257, 257, 260, 260]}}, "density_of_states": {"bin_width_cm-1": 20, "percent_of_modes": [0, 1, 3, 14, 14, 11, 4, 6, 6, 11, 8, 12, 8, 1]}, "mean_frequency_cm-1": 151, "mean_frequency_by_element_cm-1": {"Zn": 130, "As": 171}, "debye_temperature_of_the_mean_frequency_K": 289, "widest_gap_cm-1": 12, "branch_groups": [{"branches": 44, "range_cm-1": [0, 244], "kinetic_energy_percent": {"Zn": 54, "As": 46}}, {"branches": 4, "range_cm-1": [256, 261], "kinetic_energy_percent": {"As": 97}}], "zero_point_energy_meV_per_atom": 28.0, "vibrational_free_energy_meV_per_atom": {"50 K": 27, "100 K": 23, "200 K": 1, "298 K": -31, "600 K": -174, "1000 K": -423}, "vibrational_entropy_J_per_K_mol_atoms": {"50 K": 4.4, "100 K": 13.2, "200 K": 27.1, "298 K": 36.3, "600 K": 53.3, "1000 K": 65.9}, "isochoric_heat_capacity_J_per_K_mol_atoms": {"50 K": 8.6, "100 K": 16.9, "200 K": 22.3, "298 K": 23.7, "600 K": 24.6, "1000 K": 24.8}, "isochoric_specific_heat_at_298_K_J_per_g_K": 0.338, "mean_on_site_force_constant_N_per_m": {"Zn": 79, "As": 149}, "rms_displacement_along_one_axis_at_298_K_Å": {"Zn": 0.111, "As": 0.087}, "rms_displacement_along_one_axis_at_0_K_Å": {"Zn": 0.049, "As": 0.041}, "rms_displacement_by_axis_at_298_K_Å": {"Zn": {"a": 0.119, "b": 0.105, "c": 0.109}, "As": {"a": 0.084, "b": 0.087, "c": 0.089}}}, "structure": {"cell": {"a": 5.676, "b": 7.24, "c": 7.563}, "sites": [["Zn", "8c", 0.0361, 0.1149, 0.1333], ["As", "8c", 0.1367, 0.5738, 0.8991]], "relaxed_in": "r²SCAN", "starting_structure": "a measured one from the Crystallography Open Database"}, "ground_state": {"method": "r²SCAN", "program": "dft", "energy_above_hull_meV_per_atom": 23, "magnetic_order": "none"}, "notes_on_the_results": {"notes": ["The optical frequencies at Γ are without the shift of the longitudinal modes, which takes none above the highest.", "The zone's boundary is listed only where a wave doubles the cell. The softest mode there has 52% of its kinetic energy on Zn and 48% on As, and moves the atoms mostly along c. Zn moves furthest.", "The remaining notes are on the crystal's structure and ground state.", "At its size, the gap in r²SCAN is typically 20 to 40% too narrow, by our tests, and can be under half the real one."]}, "run_times": {"this_property": ["r²SCAN single point (16 atoms, 192 k-points): 58 s on 4 vCPUs (AMD EPYC).", "r²SCAN single point, 54 runs: from 34 s (16 atoms, 192 k-points) to 2.3 min (32 atoms, 96 k-points) on 16 vCPUs (AMD EPYC), summing to 74 min.", "r²SCAN DFPT permittivity and Born charges with their ground state (16 atoms, 72 k-points, 336-point k-mesh for the density and further k-points of its own for the field's response): 2.2 min on 16 vCPUs (Intel Xeon).", "phonopy, phonon spectrum and thermal properties from given force constants (16 atoms): 5 s on 4 vCPUs (Intel Xeon).", "phonopy, phonon density of states from given force constants (16 atoms): 2 s on 4 vCPUs (Intel Xeon).", "phonopy, phonon dispersion from given force constants (16 atoms): 2 s on 4 vCPUs (Intel Xeon).", "Together these used 20 vCPU-hours."]}}